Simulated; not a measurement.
{"formula": "Ba3NiTa2O9", "space_group": "P-3m1", "property": "surface energy and band edges", "of": {"face": "(0 1 -1 2)", "termination": "half a plane of O, with Ba at 0.45 Å beneath it as cut"}, "method": {"name": "r²SCAN+U (U = 2.4 eV on Ni) on a slab, with HSE06 for the band edges that are marked so", "program": "dft", "known_error": "Magnets with a gap are untested, and on ten faces of other crystals ionisation energies were on average 0.8 eV too low in r²SCAN and 0.4 eV off in HSE06, and up to 1.7 and 1.1 too low. No slab in those tests had a U."}, "notes": ["The slab was started in the crystal's magnetic order, and no other was tried at the face.", "The band edges are the crystal's own, and leave out the face's states in the gap.", "The moments are sizes, for each element's outermost atoms, however deep those lie. Each is within a sphere whose radius is about 0.4 of its atom's shortest bond, so a change in that bond at the face changes the value by that alone.", "The cut leaves half of one plane on each side, and a face that ends in a whole plane can have very different values.", "The cut breaks 25.5 Ba–O (2.87 to 2.92 Å), 5.7 Ta–O (2.08 Å) and 2.8 Ni–O (2.11 Å) bonds per nm², for the two new faces together.", "With a U, the d or f electrons at a face may have several states, and no other was sought.", "The slab is bare and stoichiometric. A learned potential (PET-OMat) chose its cut and starting positions, from which r²SCAN+U relaxed it, with its middle held. A reconstruction may have been missed.", "The values leave out spin–orbit coupling.", "The remaining notes are on the crystal's structure and ground state.", "In our tests on oxides of divalent Mn or Ni, the gap in r²SCAN with a U was mostly too narrow, by up to 1.8 eV.", "r²SCAN+U can choose the wrong magnetic order, or give one to a crystal that really has none."], "caution": "Some of these results are doubtful; see the notes after them.", "structure": {"cell": {"a": 5.764, "c": 7.091}, "sites": [["Ba", "1a", 0, 0, 0], ["Ba", "2d", "1/3", "2/3", 0.3387], ["Ni", "1b", 0, 0, 0.5], ["Ta", "2d", "1/3", "2/3", 0.8233], ["O", "3e", 0.5, 0, 0], ["O", "6i", 0.1715, 0.8285, 0.6751]], "relaxed_in": "r²SCAN+U (U = 2.4 eV on Ni)", "starting_structure": "a measured one from the Crystallography Open Database", "slab": {"atoms": 90, "thickness_A": 17.3, "surface_cell": {"a": 5.76, "b": 12.25, "gamma": 90.0}}}, "values": {"surface_energy_J_per_m2": 1.04, "ionisation_energy_eV": 5.75, "electron_affinity_eV": 1.77, "ionisation_energy_hse06_eV": 6.43, "electron_affinity_hse06_eV": 1.47, "gap_at_face_eV": 3.42, "filled_surface_states_above_valence_top_eV": 0.11, "empty_surface_states_below_conduction_bottom_eV": 0.45, "tensile_surface_stress_averaged_over_directions_N_per_m": 0.9, "outer_atoms_move_out_from_slab_middle_A": {"O": 0.4}, "moment_within_spheres_of_topmost_atoms_μB": {"Ni": 1.69}, "their_moment_within_spheres_in_the_crystal_μB": {"Ni": 1.74}}, "ground_state": {"method": "r²SCAN+U", "program": "dft", "energy_above_hull_meV_per_atom": 0, "magnetic_order": "antiferromagnetic"}, "notes_on_the_results": {"notes": ["Relaxing moves O atoms by up to 1.5 Å, so the values are of a face that has rearranged, and may no longer end as it was cut."]}, "run_times": {"this_property": ["The learned potential PET-OMat, first guess at the structure, which DFT may not use (30 atoms): 12 s on 4 vCPUs (AMD EPYC).", "The learned potential PET-OMat, screening and relaxations of candidate slabs, 4 runs: from 1.7 min (at most 96 atoms, 1 face) to 4.9 min (at most 200 atoms, 4 faces) on 16 vCPUs, summing to 11 min.", "r²SCAN+U relaxation in a fixed cell (60 atoms, 6 k-points, spin-polarised, cell with vacuum, 6 steps): 8 s on one H100 GPU.", "r²SCAN+U single point, 3 runs (spin-polarised): from 43 s (30 atoms, 40 k-points) to 3.3 min (60 atoms, 8 k-points, cell with vacuum) on 4 vCPUs (Intel Xeon), summing to 5.1 min.", "r²SCAN+U single point (30 atoms, 48 k-points, spin-polarised): 14 s on 16 vCPUs (AMD EPYC).", "r²SCAN+U relaxation in a fixed cell, 5 runs (spin-polarised, cell with vacuum): from 83 s (60 atoms, 6 k-points, 6 steps) to 5.3 min (150 atoms, 4 k-points, 7 steps) on 16 vCPUs (AMD EPYC), summing to 14 min.", "r²SCAN+U single point, 10 runs (spin-polarised): from 31 s (60 atoms, 3 k-points, cell with vacuum) to 8.3 min (150 atoms, 6 k-points, cell with vacuum) on 16 vCPUs, summing to 34 min.", "r²SCAN+U single point (150 atoms, 30 k-points, spin-polarised, cell with vacuum): 35 min on 32 vCPUs (AMD EPYC).", "r²SCAN+U single point with band energies, 5 runs (spin-polarised): from 11 s (30 atoms, 18 k-points, bands at 1 k-point) to 15 min (150 atoms, 6 k-points, bands at 14 k-points, cell with vacuum) on 16 vCPUs (AMD EPYC), summing to 25 min.", "HSE06 single point with band energies (30 atoms, 18 k-points, bands at 4 k-points, spin-polarised): 49 s on 16 vCPUs (AMD EPYC).", "HSE06 single point, 3 runs (spin-polarised, cell with vacuum): from 3.4 min (60 atoms, 3 k-points) to 9.4 min (90 atoms, 4 k-points) on 16 vCPUs (AMD EPYC), summing to 17 min.", "Together these used 46 vCPU-hours and 8 s of an H100.", "These runs were for 3 cuts of its faces together."]}}